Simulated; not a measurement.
{"property": "hyperfine couplings of a paramagnetic defect, as ESR and ENDOR would see them", "host": "α-Al₂O₃", "formula": "Al2O3", "defect": "Hf on a site of Al next to a vacancy of O", "symbol": "Hf_Al–v_O", "charge": -2, "spin_S": "1/2", "method": "Every coupling is calculated by DFT, and not measured, in the plane-wave PAW program VASP 6.6.1 (a patched build), with the tensors as in Szász, Hornos, Marsman and Gali (Phys. Rev. B 88, 075202). Each is under its method's name: the screened hybrid HSE06; DD-PBE0, an unscreened hybrid with a share of 1/ε∞ = 0.322 of exact exchange (with ε∞ from r²SCAN in our DFT code); the meta-GGA r²SCAN; or the GGA PBEsol. With less exact exchange a trapped carrier tends to spread further. The cell has 190 sites, on r²SCAN's lattice from our DFT code, with the Γ point alone, a cutoff of 400 eV and the PAW files Al_GW, Hf_sv and O. The starting structure and the spin came from an earlier search over sites, shapes and spins, in r²SCAN and HSE06 in our DFT code. HSE06 relaxed it at that spin, aiming at forces under 0.05 eV/Å. Each method was then made self-consistent at that one structure and spin, from HSE06's orbitals. The contact term includes VASP's perturbative term for the core's polarisation at O, which VASP finds with a GGA's potential in every method. It leaves out the frozen core's polarisation at Al and Hf. No quadrupole coupling is given for Hf, as the field gradient there depends too much on the PAW file or on spin–orbit coupling. The calculation is scalar-relativistic, with no spin–orbit coupling, and so has no g shift and no orbital term. It has no vibrations either. Nuclear spins, moments and abundances are from EasySpin's table, after Stone (IAEA INDC(NDS)-0658 and 0650).", "lab_check": "Couplings of a host's own d metal, or of a guest like it, with spin in its d shell are hardly checked, and may be as poor as those of other transition metals. For transition-metal guests' own nuclei, the method missed its check against 28 measured couplings: HSE06's median error in a coupling's size was 39%, with 8 within 30%. DD-PBE0's was 39%, r²SCAN's 51% and PBEsol's 48%. Even the 16 d³ and d⁵ ions of V to Fe, which have little orbital moment, were all too small in size in HSE06, by 30 to 57%. The 5 d⁷ and d⁸ ions of Co, Ni and Cu, whose orbital term is left out, were all too large, by 15 to 216%. For nuclei other than transition-metal guests' own, the method passed its check against 73 measured couplings of 45 centres: HSE06's median error in a coupling's size was 7%, with 65 within 30%. DD-PBE0's was 7%, r²SCAN's 10% and PBEsol's 19%. HSE06's median error in 16 measured quadrupole couplings' sizes was 8%, and 58 of 71 centres had the point group of their source's model. Signs weren't checked, and many of the measured values were read from abstracts or from others' tables. Another 8 measured centres have no finished calculation.", "known_error": "In tests in HSE06 on a few centres, the largest coupling of the atom with the most spin changed by up to 7% in a cell twice as large (5 centres, in SiC, AlN, Si₃N₄ and HfO₂), by up to 3% with a higher cutoff and finer grids (9 centres), and by under 1% when relaxed further (10). In the first two of those tests, weaker couplings changed by up to 11% and 6%. All of those were at the Γ point. For five more centres in smaller cells of InGaZnO₄, In₂O₃ and ZnO, three of them at a mean-value point, the higher cutoff and finer grids changed none by over 4%. In narrower gaps the spin reaches further, and the errors are larger: for Se⁺ in Si, in PBEsol, 512 sites on a mesh changed the nearest Si's coupling by about 20%, and a weaker one by over a factor of two. Each PAW file was tested on a few small radicals or free ions, against all-electron X2C in PySCF in the same functional, with the coupling's operator by our own code. Each isotope below has VASP's error in a for the worst test with s-like spin, and for the worst with pure p or d spin, whose a comes from polarisation alone, where there was such a test. Those errors are percentages of the all-electron HSE06 value, and a positive one lies on the side away from zero. With p or d spin, much of r²SCAN's and PBEsol's difference from HSE06 in a is this error in the core's treatment, so b and the atoms' spins compare the functionals more fairly. The field gradients weren't tested in that way. Quadrupole couplings of B, Zn, Ga, Ge and In may be somewhat off. Searching 61 defects again, with three times the random moves, found a lower state at 7 of their 183 stable charges (4%).", "definitions": "Couplings are for H = S·A·I, with the state's whole spin S, and include the sign of the isotope's magnetic moment. The isotropic part a is the contact term. The axial part b is half of the dipolar principal value of largest size, so an axial tensor has a + 2b along its axis and a − b across it. At g = 2, 28.0 MHz splits a line by 1 mT. Vzz is the electric field gradient's principal value of largest size, and η is |Vxx − Vyy|/|Vzz|. In the methods other than HSE06, b and Vzz are from the principal values whose axes lie nearest to HSE06's. An atom's spin is the net spin, in electrons, of all the space that is nearer to it than to any other atom, so a vacancy's is shared among its neighbours. The parts by angular momentum are those within its PAW sphere, which misses much of a diffuse orbital and can take in some of a neighbour's. Places are in Å from the defect's middle. They and the axes are in the Cartesian frame of the primitive cell below. A small v is a vacancy.", "notes": ["Spin lies in the d shell of Hf. Except in high-spin d⁵ and octahedral d³, the missing orbital term can change its couplings by up to a factor of three, or even their sign.", "The quadrupole coupling of Al may be somewhat too small, through its PAW file."], "structure_in_HSE06": {"in_words": "One Hf lies 0.41 Å from a 6-fold site of Al, with 5 O at 2.10 to 2.33 Å and 3 Al at 2.57 to 2.63 Å. A 4-fold site of O is empty, 1.56 Å from the Hf. Of the host's other atoms, these have drawn apart: O–Al from 1.97 to 2.64 Å.", "atoms_as_element_x_y_z_spin": ["Hf 0.59 0.02 -0.52 0.44", "Al -1.33 -1.01 0.97 0.16", "Al -1.59 1.42 -0.31 0.06", "Al 0.82 -0.10 2.04 0.05", "O 1.74 1.38 0.58 0.05", "O -0.13 1.52 -1.80 0.01", "O 0.10 -1.65 -1.72 0.07", "O 1.76 -1.47 0.52 0.01", "O 2.60 0.13 -1.67 0.01"]}, "spin_on_all_atoms_by_element": {"HSE06": {"Al": 0.3, "Hf": 0.44, "O": 0.26}, "DD-PBE0": {"Al": 0.3, "Hf": 0.44, "O": 0.26}, "r²SCAN": {"Al": 0.3, "Hf": 0.43, "O": 0.27}, "PBEsol": {"Al": 0.32, "Hf": 0.4, "O": 0.28}}, "isotopes": {"¹⁷⁷Hf": {"I": "7/2", "γ/2π_MHz/T": 1.728, "Q_barn": 3.37, "natural_abundance_percent": 18.6, "tests_on_radicals": {"with pure d spin": "none", "with s-like spin": {"all_electron_a_in_HSE06_MHz": 511, "VASP's_error_percent": {"HSE06": 10, "r²SCAN": 10, "PBEsol": 12}}, "VASP's_error_in_b_in_HSE06_percent": -7}}, "²⁷Al": {"I": "5/2", "γ/2π_MHz/T": 11.103, "Q_barn": 0.1466, "natural_abundance_percent": 100.0, "tests_on_radicals": {"with s-like spin": {"all_electron_a_in_HSE06_MHz": 640, "VASP's_error_percent": {"HSE06": -1, "r²SCAN": -5, "PBEsol": 0}}, "with pure p spin": {"all_electron_a_in_HSE06_MHz": -118, "VASP's_error_percent": {"HSE06": 4, "r²SCAN": 11, "PBEsol": -4}}, "VASP's_error_in_b_in_HSE06_percent": 0}}, "¹⁷O": {"I": "5/2", "γ/2π_MHz/T": -5.774, "Q_barn": -0.0256, "natural_abundance_percent": 0.038, "tests_on_radicals": {"with s-like spin": {"all_electron_a_in_HSE06_MHz": -275, "VASP's_error_percent": {"HSE06": 3, "r²SCAN": 15, "PBEsol": 6}}, "with pure p spin": {"all_electron_a_in_HSE06_MHz": -58.8, "VASP's_error_percent": {"HSE06": 5, "r²SCAN": 69, "PBEsol": 19}}, "VASP's_error_in_b_in_HSE06_percent": 2}}}, "about_the_shells": "No symmetry was imposed on the runs. The approximate point group has those of the crystal's operations that keep the nearby atoms within 0.07 Å (0.2 Å in a flexible network, if its bonds match), and the main spins and their couplings within 15%, in HSE06 or on a mesh if one was run. Spins and tensors are averaged over it, since the supercell and its k-point often have less symmetry than the defect. Where they split like nuclei by more than that, the group found is too low. A shell is the nuclei of one element that lie about as far from the defect's middle and whose principal values match within about 5% of the largest, by symmetry or by chance. Its values are their mean, and its place, neighbours and axis are those of one of them. Only the defect's own atoms, those with the most spin and the most strongly coupled are given, and none that lies nearly as close to the defect's image in the next cell. The values are for one frozen structure, whose spin can be gathered on fewer atoms than ESR finds. A real centre that hops or tunnels between like distortions shows their average, and one on another of the host's sites may differ.", "approximate_point_group": "C1", "shells": [{"nucleus": "¹⁷⁷Hf", "count": 1, "role": "the defect's own and the one with the most spin in HSE06", "place_Å": "0.59 0.02 -0.52", "neighbours": "5 O at 2.10 to 2.33 Å", "spin_on_each_atom": {"HSE06": 0.437, "DD-PBE0": 0.442, "r²SCAN": 0.434, "PBEsol": 0.404}, "spin_in_its_sphere_in_HSE06": {"s": 0.002, "p": 0.008, "d": 0.362}, "isotropic_a_MHz": {"HSE06": -8.27, "DD-PBE0": -10.5}, "axial_b_MHz": {"HSE06": -12.8, "DD-PBE0": -12.9, "r²SCAN": -11.5, "PBEsol": -13.2}, "principal_values_in_HSE06_MHz": [-33.9, 15.0, -5.91]}, {"nucleus": "²⁷Al", "count": 1, "place_Å": "-1.33 -1.01 0.97", "from_the_nearest_atom_with_the_most_spin_Å": 2.63, "neighbours": "3 O at 1.92 to 2.08 Å", "spin_on_each_atom": {"HSE06": 0.158, "DD-PBE0": 0.157, "r²SCAN": 0.158, "PBEsol": 0.162}, "spin_in_its_sphere_in_HSE06": {"s": 0.031, "p": 0.025, "d": 0.01}, "isotropic_a_MHz": {"HSE06": 285, "DD-PBE0": 283, "r²SCAN": 274, "PBEsol": 306}, "axial_b_MHz": {"HSE06": 16.3, "DD-PBE0": 16.6, "r²SCAN": 17.6, "PBEsol": 14.1}, "principal_values_in_HSE06_MHz": [318, 270, 268], "axis_of_b_in_HSE06": "-0.52 0.05 0.85", "quadrupole_coupling_eQVzz/h_MHz": {"HSE06": -12.8, "DD-PBE0": -13.0, "r²SCAN": -12.3, "PBEsol": -11.7}, "η_in_HSE06": 0.31}, {"nucleus": "²⁷Al", "count": 1, "place_Å": "0.82 -0.10 2.04", "from_the_nearest_atom_with_the_most_spin_Å": 2.57, "neighbours": "3 O at 1.78 to 1.88 Å", "spin_on_each_atom": {"HSE06": 0.052, "DD-PBE0": 0.052, "r²SCAN": 0.052, "PBEsol": 0.052}, "spin_in_its_sphere_in_HSE06": {"s": 0.011, "p": 0.009, "d": 0.003}, "isotropic_a_MHz": {"HSE06": 101, "DD-PBE0": 101, "r²SCAN": 101, "PBEsol": 100}, "axial_b_MHz": {"HSE06": 5.54, "DD-PBE0": 5.64, "r²SCAN": 5.76, "PBEsol": 4.9}, "principal_values_in_HSE06_MHz": [112, 96.8, 94.7], "axis_of_b_in_HSE06": "0.27 -0.38 0.89", "quadrupole_coupling_eQVzz/h_MHz": {"HSE06": -15.0, "DD-PBE0": -15.3, "r²SCAN": -15.0, "PBEsol": -13.8}, "η_in_HSE06": 0.59}, {"nucleus": "²⁷Al", "count": 1, "place_Å": "-1.59 1.42 -0.31", "from_the_nearest_atom_with_the_most_spin_Å": 2.59, "neighbours": "5 O at 1.85 to 2.13 Å", "spin_on_each_atom": {"HSE06": 0.06, "DD-PBE0": 0.06, "r²SCAN": 0.061, "PBEsol": 0.064}, "spin_in_its_sphere_in_HSE06": {"s": 0.007, "p": 0.008, "d": 0.004}, "isotropic_a_MHz": {"HSE06": 60.9, "DD-PBE0": 59.7, "r²SCAN": 60.8, "PBEsol": 71.6}, "axial_b_MHz": {"HSE06": 6.66, "DD-PBE0": 6.78, "r²SCAN": 7.36, "PBEsol": 5.87}, "principal_values_in_HSE06_MHz": [74.2, 56.7, 51.8], "axis_of_b_in_HSE06": "0.89 -0.23 0.40", "quadrupole_coupling_eQVzz/h_MHz": {"HSE06": -16.6, "DD-PBE0": -16.9, "r²SCAN": -16.4, "PBEsol": -15.2}, "η_in_HSE06": 0.38}, {"nucleus": "¹⁷O", "count": 1, "place_Å": "-0.77 -2.91 0.52", "from_the_nearest_atom_with_the_most_spin_Å": 3.39, "neighbours": "4 Al at 1.86 to 2.03 Å", "spin_on_each_atom": {"HSE06": 0.038, "DD-PBE0": 0.038, "r²SCAN": 0.04, "PBEsol": 0.04}, "spin_in_its_sphere_in_HSE06": {"s": 0.005, "p": 0.022}, "isotropic_a_MHz": {"HSE06": -47.7, "DD-PBE0": -47.7, "r²SCAN": -51.1, "PBEsol": -48.5}, "core's_part_of_a_in_HSE06_MHz": 3.06, "axial_b_MHz": {"HSE06": -4.85, "DD-PBE0": -4.86, "r²SCAN": -5.15, "PBEsol": -4.82}, "principal_values_in_HSE06_MHz": [-57.4, -43.0, -42.8], "axis_of_b_in_HSE06": "0.01 1.00 -0.09", "quadrupole_coupling_eQVzz/h_MHz": {"HSE06": 1.95, "DD-PBE0": 1.95, "r²SCAN": 1.87, "PBEsol": 1.82}, "η_in_HSE06": 0.41}, {"nucleus": "¹⁷O", "count": 1, "place_Å": "-0.79 2.93 0.52", "from_the_nearest_atom_with_the_most_spin_Å": 3.38, "neighbours": "4 Al at 1.88 to 1.93 Å", "spin_on_each_atom": {"HSE06": 0.028, "DD-PBE0": 0.028, "r²SCAN": 0.029, "PBEsol": 0.029}, "spin_in_its_sphere_in_HSE06": {"s": 0.003, "p": 0.013}, "isotropic_a_MHz": {"HSE06": -31.0, "DD-PBE0": -30.9, "r²SCAN": -33.8, "PBEsol": -32.0}, "core's_part_of_a_in_HSE06_MHz": 1.75, "axial_b_MHz": {"HSE06": -2.94, "DD-PBE0": -2.95, "r²SCAN": -3.26, "PBEsol": -2.96}, "principal_values_in_HSE06_MHz": [-36.9, -28.1, -28.0], "axis_of_b_in_HSE06": "-0.15 0.99 0.06", "quadrupole_coupling_eQVzz/h_MHz": {"HSE06": 2.11, "DD-PBE0": 2.11, "r²SCAN": 2.01, "PBEsol": 1.97}, "η_in_HSE06": 0.97}, {"nucleus": "²⁷Al", "count": 1, "place_Å": "3.27 1.35 -0.35", "from_the_nearest_atom_with_the_most_spin_Å": 3.0, "neighbours": "6 O at 1.79 to 2.00 Å", "spin_on_each_atom": {"HSE06": 0.005, "DD-PBE0": 0.004, "r²SCAN": 0.005, "PBEsol": 0.005}, "spin_in_its_sphere_in_HSE06": {"s": 0.003, "p": 0.001, "d": 0.001}, "isotropic_a_MHz": {"HSE06": 25.7, "DD-PBE0": 24.7, "r²SCAN": 25.7, "PBEsol": 30.6}, "axial_b_MHz": {"HSE06": 0.89, "DD-PBE0": 0.88, "r²SCAN": 0.9, "PBEsol": 0.91}, "principal_values_in_HSE06_MHz": [27.5, 25.1, 24.6], "axis_of_b_in_HSE06": "0.92 -0.02 -0.38", "quadrupole_coupling_eQVzz/h_MHz": {"HSE06": -4.15, "DD-PBE0": -4.2, "r²SCAN": -3.97, "PBEsol": -3.96}, "η_in_HSE06": 0.98}, {"nucleus": "¹⁷O", "count": 1, "place_Å": "0.10 -1.65 -1.72", "from_the_nearest_atom_with_the_most_spin_Å": 2.11, "neighbours": "3 Al at 1.83 to 1.99 Å and 1 Hf at 2.11 Å", "spin_on_each_atom": {"HSE06": 0.069, "DD-PBE0": 0.069, "r²SCAN": 0.07, "PBEsol": 0.07}, "spin_in_its_sphere_in_HSE06": {"s": 0.001, "p": 0.023}, "isotropic_a_MHz": {"HSE06": -9.92, "DD-PBE0": -10.5, "r²SCAN": -16.6, "PBEsol": -7.31}, "core's_part_of_a_in_HSE06_MHz": 4.32, "axial_b_MHz": {"HSE06": -6.5, "DD-PBE0": -6.5, "r²SCAN": -6.61, "PBEsol": -6.67}, "principal_values_in_HSE06_MHz": [-22.9, -3.54, -3.31], "axis_of_b_in_HSE06": "0.76 0.23 -0.61", "quadrupole_coupling_eQVzz/h_MHz": {"HSE06": 3.06, "DD-PBE0": 3.06, "r²SCAN": 2.94, "PBEsol": 2.87}, "η_in_HSE06": 0.75}], "agreement_between_methods": {"about": "Each is against HSE06. The overlap is 1 − Σ|s − s′|/Σ(|s| + |s′|) over all atoms, and is 1 where their spins are the same. The counts and the mean are over the shells above that have a principal value of 5 MHz or more in HSE06, and the mean is of the changes' sizes, in the principal value whose axis lies nearest to that of HSE06's largest.", "DD-PBE0": {"overlap_of_the_atoms'_spins": 1.0, "shells_with_the_same_sign_of_a": "8 of 8", "same_strongest_shell": true, "mean_change_in_the_largest_principal_value_percent": 2}, "r²SCAN": {"overlap_of_the_atoms'_spins": 0.99, "shells_with_the_same_sign_of_a": "7 of 8", "same_strongest_shell": true, "mean_change_in_the_largest_principal_value_percent": 13}, "PBEsol": {"overlap_of_the_atoms'_spins": 0.97, "shells_with_the_same_sign_of_a": "8 of 8", "same_strongest_shell": true, "mean_change_in_the_largest_principal_value_percent": 7}}, "host_crystal": {"space_group": "R-3c", "primitive_cell_Å": ["-4.7596 0.0000 0.0000", "2.3798 -4.1219 0.0000", "-2.3798 1.3740 4.3321"], "supercell_matrix": [[-2, -3, -1], [0, 2, -1], [3, 0, -1]], "nearest_image_Å": 12.7}, "run_times": ["a rough start in PBEsol or PBEsol+U, an HSE06 relaxation, and the couplings in HSE06 and then in the three other methods, in VASP (189 atoms): 4,527 s on 16 vCPUs (AMD EPYC)."]}